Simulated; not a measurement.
{"material": "amorphous Mg₀.₈Hf₀.₂O₁.₂ on Si", "family": "amorphous insulators on silicon, germanium and other cubic channels", "design": {"channel": "Si", "host": "Mg", "guest": "Hf", "share": 0.2, "nitrogen": 0}, "what": "one cell of amorphous Mg₀.₈Hf₀.₂O₁.₂", "formula": "Hf11Mg44O66", "method": "Quenched from the melt with the learned potential PET-MAD, which also gave the vibrations, and relaxed with its cell in r²SCAN (our DFT code). The gap with vibrations is from one snapshot, so its difference from the gap at rest is noisy. A gap is at Γ. It passes over one filled level for every 20 anions, and up to as many empty ones that are spread over fewer than ten atoms. The optical permittivity is from r²SCAN in VASP.", "check_against_measurements": {"summary": "This method failed its check, against internal photoemission from one group on 12 channels and photoemission from seven groups on silicon. Between channels, a change in the insulator's conduction edge over the channel's valence edge was 0.68 eV off (root mean square), where 0.5 was allowed and predicting no change gives 0.70. A change of insulator was 0.69 eV off for electrons, against 0.64, and 0.87 for holes, against 0.92. Without silica, both were about twice as far off as predicting no change. Against internal photoemission, the conduction edges of insulators other than silica lay 0.5 eV too low on silicon, on average, and 0.5 eV too high on germanium. Barriers for holes were 0.7 eV too high on average, and Al₂O₃'s and HfO₂'s on silicon 0.9 to 2.3 eV too high. Nine of the alloy channels weren't compared, SiGe among them. The channel's gap, which the barrier for electrons subtracts, is unchecked, as are the density, the permittivity and the bonds.", "properties": {}}, "caveats": ["By our own rule, a cell is partly crystallised if its cations' strongest Bragg peak is over half a perfect crystal's. Glassy ones have 0.15 to 0.4 of it, and some lie between.", "The hybrid's gaps of these glasses can miss those of real films by about 2 eV either way. Silica's is 9.9 eV against a measured 8.9 (Afanas'ev and Stesmans, 2000)."], "quench_ps": 14.7, "partly_crystallised": false, "density_g_cm3": 4.659, "optical_permittivity_zz": 3.152, "gap_ev": {"r2scan": 3.942, "hse06": 4.915, "dielectric_dependent_pbe0": 6.28, "dielectric_dependent_pbe0_with_vibrations": 5.972}, "cations": {"Hf": {"anions_around": 5.818, "median_bond_angstrom": 2.088}, "Mg": {"anions_around": 4.727, "median_bond_angstrom": 2.043}}, "largest_force_left_ev_angstrom": 0.024, "structure_from_learned_potential": {"lattice_angstrom": [[11.395, 0.0, 0.0], [0.0, 11.395, 0.0], [0.0, 0.0, 11.395]], "sites_fractional": [["Mg", 0.9974, 0.8191, 0.2809], ["Mg", 0.2327, 0.7338, 0.895], ["Mg", 0.3356, 0.9746, 0.8571], ["Hf", 0.5505, 0.318, 0.1365], ["Mg", 0.4009, 0.4966, 0.305], ["O", 0.7251, 0.3075, 0.0696], ["O", 0.3472, 0.7616, 0.441], ["O", 0.773, 0.0397, 0.1884], ["Mg", 0.1256, 0.6451, 0.6719], ["Mg", 0.1555, 0.1593, 0.5028], ["O", 0.6287, 0.7721, 0.35], ["Mg", 0.3393, 0.7695, 0.6166], ["O", 0.6796, 0.2756, 0.5526], ["O", 0.8656, 0.7255, 0.819], ["Mg", 0.027, 0.7776, 0.0293], ["Mg", 0.097, 0.016, 0.9639], ["O", 0.5293, 0.4943, 0.1664], ["Mg", 0.3043, 0.3834, 0.5758], ["O", 0.1198, 0.3844, 0.1436], ["Mg", 0.7951, 0.3737, 0.2169], ["O", 0.2547, 0.5926, 0.2693], ["O", 0.3808, 0.9196, 0.6915], ["O", 0.9538, 0.9136, 0.9513], ["Mg", 0.8011, 0.9002, 0.0838], ["O", 0.6744, 0.8555, 0.7808], ["O", 0.5438, 0.5688, 0.3784], ["Mg", 0.5965, 0.9948, 0.8544], ["O", 0.7543, 0.0906, 0.4151], ["Mg", 0.3981, 0.0884, 0.6608], ["O", 0.7756, 0.5518, 0.9495], ["O", 0.6866, 0.7517, 0.084], ["Mg", 0.1802, 0.202, 0.7849], ["Mg", 0.6465, 0.1264, 0.2811], ["O", 0.4212, 0.3866, 0.4417], ["O", 0.2916, 0.5238, 0.0009], ["O", 0.3822, 0.9234, 0.2335], ["O", 0.7749, 0.555, 0.2349], ["O", 0.3959, 0.4311, 0.7413], ["Hf", 0.631, 0.6549, 0.5068], ["Mg", 0.8328, 0.6405, 0.0962], ["O", 0.3313, 0.1991, 0.5519], ["Mg", 0.6943, 0.4034, 0.9309], ["Mg", 0.4698, 0.8713, 0.3812], ["Mg", 0.7466, 0.4186, 0.6467], ["Mg", 0.1324, 0.9217, 0.6936], ["Mg", 0.5345, 0.7864, 0.0058], ["Hf", 0.9432, 0.5573, 0.8761], ["Hf", 0.245, 0.4789, 0.8273], ["Mg", 0.8675, 0.5761, 0.3906], ["O", 0.192, 0.7428, 0.0617], ["O", 0.9713, 0.3903, 0.8886], ["Mg", 0.4592, 0.5533, 0.0192], ["O", 0.9536, 0.905, 0.6655], ["Hf", 0.0446, 0.4186, 0.5637], ["O", 0.127, 0.0893, 0.6572], ["O", 0.4612, 0.7027, 0.136], ["Mg", 0.9123, 0.2523, 0.8018], ["Hf", 0.1927, 0.6832, 0.4141], ["O", 0.8399, 0.0929, 0.7416], ["O", 0.5284, 0.6513, 0.8984], ["O", 0.148, 0.7871, 0.5812], ["O", 0.9848, 0.138, 0.4594], ["Hf", 0.2088, 0.9909, 0.2298], ["Hf", 0.8458, 0.9197, 0.8123], ["O", 0.9212, 0.3071, 0.6267], ["Mg", 0.4276, 0.0224, 0.0962], ["Mg", 0.5521, 0.8803, 0.6565], ["O", 0.3458, 0.1412, 0.8127], ["O", 0.5141, 0.3715, 0.9669], ["O", 0.9941, 0.6015, 0.037], ["O", 0.1696, 0.8267, 0.292], ["Mg", 0.0689, 0.3041, 0.9956], ["O", 0.3806, 0.3154, 0.2122], ["Mg", 0.8319, 0.6625, 0.6633], ["O", 0.7916, 0.7417, 0.5207], ["Mg", 0.0581, 0.3388, 0.3037], ["Mg", 0.6031, 0.3934, 0.4348], ["O", 0.1612, 0.3276, 0.4519], ["Mg", 0.6935, 0.6772, 0.8522], ["Mg", 0.7258, 0.135, 0.0535], ["O", 0.572, 0.0815, 0.6977], ["O", 0.0349, 0.0062, 0.2009], ["Mg", 0.1537, 0.5703, 0.1112], ["O", 0.5831, 0.9324, 0.5], ["Hf", 0.6117, 0.6499, 0.2225], ["Hf", 0.3692, 0.227, 0.3803], ["O", 0.7428, 0.3239, 0.7947], ["Mg", 0.4128, 0.2912, 0.853], ["O", 0.732, 0.5057, 0.4901], ["Mg", 0.7376, 0.8935, 0.4282], ["O", 0.9667, 0.5573, 0.6638], ["O", 0.5547, 0.1384, 0.1205], ["O", 0.0479, 0.1661, 0.8971], ["O", 0.9493, 0.4267, 0.4132], ["Mg", 0.9574, 0.0767, 0.6176], ["O", 0.2416, 0.3218, 0.9204], ["O", 0.1841, 0.8969, 0.8561], ["Mg", 0.702, 0.19, 0.7063], ["O", 0.0082, 0.6855, 0.3977], ["O", 0.9083, 0.7847, 0.1494], ["O", 0.2291, 0.1185, 0.3444], ["O", 0.1675, 0.3709, 0.6996], ["Mg", 0.6118, 0.1036, 0.5147], ["O", 0.1869, 0.5494, 0.5382], ["O", 0.648, 0.3097, 0.2889], ["O", 0.1147, 0.6077, 0.8403], ["Hf", 0.9084, 0.0739, 0.3078], ["O", 0.4714, 0.9358, 0.9552], ["O", 0.2501, 0.0411, 0.0667], ["Mg", 0.2785, 0.3639, 0.0842], ["O", 0.6811, 0.5811, 0.6978], ["Mg", 0.8453, 0.2599, 0.4664], ["O", 0.9072, 0.9116, 0.3911], ["Mg", 0.3083, 0.7548, 0.1903], ["O", 0.7377, 0.0061, 0.9468], ["Mg", 0.4807, 0.5944, 0.7432], ["Mg", 0.9671, 0.8127, 0.518], ["O", 0.5074, 0.7117, 0.6171], ["O", 0.3065, 0.6511, 0.7535], ["O", 0.9069, 0.2511, 0.2665], ["O", 0.5043, 0.1265, 0.3792]]}, "structure_after_r2scan": {"lattice_angstrom": [[11.303, 0.005, -0.12], [0.005, 11.223, 0.191], [-0.12, 0.191, 11.493]], "sites_fractional": [["Mg", 0.003, 0.8332, 0.2974], ["Mg", 0.2269, 0.7243, 0.8981], ["Mg", 0.3411, 0.9688, 0.8465], ["Hf", 0.5548, 0.3254, 0.1328], ["Mg", 0.4035, 0.4953, 0.2977], ["O", 0.7233, 0.3201, 0.0733], ["O", 0.3735, 0.7596, 0.4425], ["O", 0.7737, 0.0457, 0.1876], ["Mg", 0.1287, 0.6478, 0.6682], ["Mg", 0.1515, 0.1705, 0.4979], ["O", 0.6243, 0.7951, 0.3258], ["Mg", 0.3482, 0.7591, 0.6184], ["O", 0.6758, 0.2667, 0.5556], ["O", 0.859, 0.7073, 0.8084], ["Mg", 0.0329, 0.784, 0.0555], ["Mg", 0.1026, 0.0098, 0.9488], ["O", 0.5273, 0.5003, 0.1634], ["Mg", 0.3002, 0.3901, 0.5667], ["O", 0.124, 0.3839, 0.1395], ["Mg", 0.7958, 0.3811, 0.2243], ["O", 0.2604, 0.597, 0.2703], ["O", 0.3781, 0.9154, 0.6854], ["O", 0.9584, 0.9024, 0.9507], ["Mg", 0.805, 0.9084, 0.0825], ["O", 0.6761, 0.8516, 0.7969], ["O", 0.5423, 0.5794, 0.3671], ["Mg", 0.6067, 0.9993, 0.8586], ["O", 0.7504, 0.0811, 0.4112], ["Mg", 0.3958, 0.0886, 0.6549], ["O", 0.7801, 0.553, 0.9824], ["O", 0.6912, 0.7592, 0.074], ["Mg", 0.1751, 0.1994, 0.7739], ["Mg", 0.6417, 0.1235, 0.2778], ["O", 0.4245, 0.3861, 0.4375], ["O", 0.2851, 0.5269, 0.9939], ["O", 0.3807, 0.9343, 0.227], ["O", 0.7704, 0.5635, 0.2491], ["O", 0.3918, 0.4245, 0.7372], ["Hf", 0.6046, 0.69, 0.4856], ["Mg", 0.8398, 0.647, 0.1157], ["O", 0.3283, 0.2025, 0.5447], ["Mg", 0.6978, 0.4116, 0.9181], ["Mg", 0.471, 0.8996, 0.3751], ["Mg", 0.7315, 0.3993, 0.6641], ["Mg", 0.1483, 0.9162, 0.6852], ["Mg", 0.535, 0.7935, 0.9967], ["Hf", 0.9381, 0.5611, 0.8989], ["Hf", 0.2408, 0.4752, 0.821], ["Mg", 0.858, 0.586, 0.4066], ["O", 0.1978, 0.747, 0.0632], ["O", 0.9576, 0.3895, 0.8926], ["Mg", 0.4519, 0.5599, 0.0179], ["O", 0.9685, 0.8806, 0.6733], ["Hf", 0.0365, 0.4305, 0.557], ["O", 0.1252, 0.0844, 0.6457], ["O", 0.4593, 0.7124, 0.1256], ["Mg", 0.9113, 0.2467, 0.7981], ["Hf", 0.2034, 0.6873, 0.4143], ["O", 0.8444, 0.0723, 0.7154], ["O", 0.5248, 0.656, 0.8995], ["O", 0.1651, 0.7871, 0.5713], ["O", 0.9759, 0.1577, 0.4589], ["Hf", 0.2084, 0.0026, 0.2278], ["Hf", 0.8541, 0.906, 0.8075], ["O", 0.9056, 0.3337, 0.636], ["Mg", 0.4233, 0.031, 0.0876], ["Mg", 0.5539, 0.8754, 0.6705], ["O", 0.3435, 0.1389, 0.8036], ["O", 0.5032, 0.3757, 0.9669], ["O", 1.0, 0.6095, 0.0512], ["O", 0.179, 0.8339, 0.2944], ["Mg", 0.067, 0.2976, 0.9935], ["O", 0.3828, 0.3144, 0.2126], ["Mg", 0.8017, 0.6302, 0.6576], ["O", 0.7847, 0.7363, 0.5106], ["Mg", 0.0553, 0.3447, 0.2986], ["Mg", 0.6035, 0.4049, 0.4397], ["O", 0.1514, 0.3422, 0.4484], ["Mg", 0.696, 0.6729, 0.875], ["Mg", 0.7303, 0.1472, 0.048], ["O", 0.5707, 0.0655, 0.6909], ["O", 0.0316, 0.0066, 0.2125], ["Mg", 0.1622, 0.5691, 0.1165], ["O", 0.5958, 0.9014, 0.5098], ["Hf", 0.61, 0.6604, 0.2133], ["Hf", 0.3771, 0.224, 0.3775], ["O", 0.7341, 0.2865, 0.8119], ["Mg", 0.4104, 0.2869, 0.8529], ["O", 0.704, 0.5263, 0.5273], ["Mg", 0.7499, 0.8947, 0.4237], ["O", 0.9679, 0.5898, 0.6123], ["O", 0.5536, 0.1429, 0.119], ["O", 0.0458, 0.1632, 0.8873], ["O", 0.924, 0.421, 0.4096], ["Mg", 0.9579, 0.0414, 0.5907], ["O", 0.2393, 0.3166, 0.9181], ["O", 0.1899, 0.8932, 0.8509], ["Mg", 0.7039, 0.1695, 0.7044], ["O", 0.018, 0.6823, 0.3939], ["O", 0.9094, 0.7945, 0.1672], ["O", 0.2269, 0.131, 0.3406], ["O", 0.1556, 0.3704, 0.695], ["Mg", 0.6157, 0.0862, 0.5151], ["O", 0.1996, 0.5503, 0.5397], ["O", 0.646, 0.3101, 0.2963], ["O", 0.1041, 0.6, 0.8327], ["Hf", 0.9076, 0.0857, 0.3071], ["O", 0.4749, 0.9477, 0.9518], ["O", 0.2407, 0.0512, 0.0637], ["Mg", 0.2807, 0.3602, 0.0781], ["O", 0.6866, 0.5316, 0.7636], ["Mg", 0.8403, 0.2669, 0.4834], ["O", 0.9256, 0.9214, 0.4195], ["Mg", 0.3128, 0.7638, 0.1905], ["O", 0.7515, 0.0189, 0.9429], ["Mg", 0.4956, 0.5747, 0.7536], ["Mg", 0.9664, 0.7808, 0.5319], ["O", 0.5205, 0.7002, 0.6343], ["O", 0.3025, 0.6468, 0.7555], ["O", 0.9164, 0.2535, 0.2421], ["O", 0.4994, 0.0976, 0.3828]]}, "run_times": ["r²SCAN and HSE06 on the channel's crystal in our DFT code (8 atoms): 26 s on 16 vCPUs (Intel Xeon).", "melt, quench and vibrations of the glass with PET-MAD, 6 runs (121 atoms): 2,111 to 2,794 s each on 4 vCPUs (AMD EPYC).", "r²SCAN relaxation of the glass in our DFT code, 6 runs (121 atoms): 128 to 686 s each on 16 vCPUs (AMD EPYC, Intel Xeon).", "levels of the glass in our DFT code, once with HSE06 and twice with dielectric-dependent PBE0, 6 runs (121 atoms): 360 to 688 s each on 16 vCPUs (AMD EPYC, Intel Xeon).", "melt and quench of the insulator on the channel with PET-MAD, 10 runs (236 atoms): 1,014 to 1,491 s each on 16 vCPUs (AMD EPYC).", "r²SCAN relaxation of the stack in our DFT code, 10 runs (236 atoms): 115 to 279 s each on 16 vCPUs (AMD EPYC, Intel Xeon)."]}